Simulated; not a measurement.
{"formula": "YbFe2O4", "space_group": "R-3m", "property": "relaxed structure and ground state", "method": {"name": "revPBE", "program": "dft", "in_general": "The crystal is relaxed with density functional theory in a plane-wave PAW code, using revPBE, a GGA functional, with spin. DFT starts from a learned potential's guess (PET-MAD or PET-OMat) where that lies near the starting structure, and from the starting structure too where the guess goes far. A few collinear magnetic orders are tried wherever a moment survives, and the relaxation keeps the starting symmetry unless such an order lowers it. All this is at 0 K, for perfectly ordered crystals, without zero-point energy, spin–orbit coupling, a Hubbard U or long-range dispersion forces.", "caveats": ["The ground state's runs didn't search the filling of the open d or f shell, so a state of lower energy, perhaps with a gap, may have been missed."]}, "notes": ["Yb's 4f electrons are in the valence. Functionals often place such levels poorly, and we haven't tested revPBE on them."], "structure": {"cell": {"a": 3.476, "c": 25.657}, "sites": [["Yb", "3a", 0, 0, 0], ["Fe", "6c", 0, 0, 0.2152], ["O", "6c", 0, 0, 0.1299], ["O", "6c", 0, 0, 0.2893]], "relaxed_in": "revPBE", "starting_structure": "a measured one from the Crystallography Open Database", "before_relaxation": {"space_group": "R-3m", "cell": {"a": 3.455, "c": 25.054}, "sites": [["Yb", "3a", 0, 0, 0], ["Fe", "6c", 0, 0, 0.215], ["O", "6c", 0, 0, 0.1292], ["O", "6c", 0, 0, 0.2925]]}}, "values": {"volume_Å3_per_atom": 12.78, "density_g_per_cm3": 6.47, "formation_energy_eV_per_atom": -1.72, "band_gap_eV": 0.0, "magnetic_order": "ferrimagnetic", "net_spin_moment_μB_per_formula_unit": 0.48, "largest_atomic_spin_moment_μB": 3.38}, "measured": ["Measured at an unlisted temperature: a = 3.455 Å and c = 25.054 Å (Kato et al., Zeitschrift für Kristallographie, 1975; COD 9008251). The relaxed volume is 3.7% larger. In the measured cell, the relaxed fractional coordinates put every atom within 0.08 Å of its measured place."], "notes_on_the_results": {"notes": ["Relaxed YbFe₂O₄: space group R-3m, 7 atoms in the primitive cell, 12.78 Å³ per atom, 6.47 g/cm³", "Neighbours: Yb has 6 O at 2.30 Å [YbO₆ octahedron, angles 82 to 98°]. Fe has 5 O (1 at 1.90, 3 at 2.03 and 1 at 2.19 Å) [FeO₅ trigonal bipyramid]. O1 has 4 Fe (3 at 2.03 and 1 at 2.19 Å). O2 has 1 Fe at 1.90 Å and 3 Yb at 2.30 Å. The shortest Fe–Fe distance is 3.20 Å, Yb–Yb 3.48 Å and Yb–Fe 3.63 Å.", "Formation energy: −1.720 eV per atom, from fcc Yb (space group Fm-3m), ferromagnetic bcc Fe (space group Im-3m) and O₂ molecules.", "Magnetism: ferrimagnetic, with a net moment of 0.48 μB per formula unit (μ₀M = 0.063 T). Spins are opposed in 2/3 of the Fe–Fe pairs at 3.20 Å and in 2/3 at 3.48 Å. The moments within atomic spheres, whose radii are about 0.4 of each atom's shortest bond and so grow with it, are Yb 0.47, Fe ±3.38, O1 ±0.02, O2 ±0.17 μB.", "This is the lowest state found from 17 collinear starts. On the structure relaxed from parallel spins, rougher runs with fewer k-points give the states these energies in meV per Fe, by the share of pairs that are opposed: 1/3 of Fe–Fe at 3.16 Å, 2/3 at 6.35 Å and 1/3 of Fe–Yb at 3.63 Å, −121; this order (2/3 of Fe–Fe at 3.16 Å, 1/3 at 6.35 Å and half of Fe–Yb at 3.63 Å), −120; 1/3 of Fe–Fe at 3.16 Å, 1/3 at 6.35 Å and half of Fe–Yb at 3.63 Å, −120; all of Fe–Fe at 3.16 Å, all at 6.35 Å and half of Fe–Yb at 3.63 Å, −16.4; parallel, 0. With each relaxed and with the full k-points, this state lies 141 meV per Fe below parallel spins. The order that is lowest in the list ends 4.4 meV per Fe above this one. The list leaves out further states, from −120 up.", "This order strains the crystal by up to 0.5% and shifts atoms by up to 0.06 Å, which is averaged out in the structure above. Before that averaging, half of Fe has 5 O at 1.90 to 2.20 Å and half has 5 O at 1.90 to 2.18 Å.", "Band gap (revPBE): none, so it is a metal. The density of states at the Fermi level, averaged over about 0.1 eV, is 1.13 per eV per atom. Its spin polarisation is 64%, in favour of the minority spin. It isn't a half-metal: the majority spin has a gap of 0.22 eV, but the Fermi level lies 0.12 eV above it."]}, "run_times": {"this_calculation": ["revPBE single point, 18 runs: from 2 s (7 atoms, 256 k-points, light settings) to 6.8 min (14 atoms, 128 k-points, spin-polarised, light settings) on 4 vCPUs, summing to 21 min.", "revPBE single point, 7 runs (14 atoms, spin-polarised): from 19 s to 96 s (both of those: 128 k-points, light settings) on 16 vCPUs (AMD EPYC), summing to 7.6 min.", "revPBE single point (14 atoms, 588 k-points, spin-polarised): 6.9 min on 32 vCPUs (Intel Xeon).", "revPBE relaxation, 5 runs (spin-polarised, 7 steps): from 33 s (7 atoms, 578 k-points) to 9.7 min (14 atoms, 225 k-points) on 16 vCPUs, summing to 22 min.", "revPBE single point, with its SCF unconverged (14 atoms, 128 k-points, spin-polarised, light settings): 2.0 min on 4 vCPUs (AMD EPYC).", "revPBE relaxation, with its SCF unconverged, 2 runs (14 atoms, spin-polarised): 36 s (225 k-points) and 69 s (216 k-points) on 16 vCPUs.", "revPBE single point with band energies, 2 runs (14 atoms, 588 k-points, spin-polarised): 1.9 min (bands at 51 k-points) and 2.2 min (bands at 341 k-points) on 16 vCPUs (AMD EPYC).", "Together these used 15 vCPU-hours."]}}